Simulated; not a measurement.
{"formula": "GaTa4Te6Se2", "space_group": "Imm2", "property": "band gap", "method": {"name": "HSE06, without phonons or spin–orbit coupling", "program": "dft", "known_error": "We have no test on such magnets, and in our tests on 44 magnetic insulators of 3d metals HSE06 missed the measured gap by 0.7 eV on average."}, "notes": ["The least direct gap is taken within one spin.", "Spin–orbit coupling, which is left out, may narrow or close this gap.", "In our tests on 257 tellurides, it took 0.2 eV off the gap in the median, and up to 0.6.", "HSE06's band edges were sought on its k-mesh, at points where the ground state's bands lie at or near their edges, and where its own levels pointed to a narrower gap. So a place that symmetry doesn't fix is usually taken from those bands, and is only rough.", "An atomic sphere holds only a third to three quarters of a 4d or 5d ion's spin.", "Coordinates of k are in the reciprocal axes of the conventional cell.", "The remaining notes are on the crystal's structure and ground state.", "r²SCAN+rVV10 can choose the wrong magnetic order, or give one to a crystal that really has none."], "caution": "Some of these results are doubtful; see the notes after them.", "values": {"band_gap_eV": 0.59, "gap_type": "indirect", "valence_top_at": "near k = (0, 0, 0.64)", "conduction_bottom_at": "zone-boundary point k = (0, 0, 1)", "least_direct_gap_eV": 0.62, "least_direct_gap_at": "zone-boundary point k = (0, 0, 1)", "band_gap_with_spin_orbit_eV": null, "sizes_of_the_largest_moments_within_atomic_spheres_μB": {"Ta": 0.18}}, "structure": {"cell": {"a": 7.722, "b": 7.903, "c": 10.95}, "sites": [["Ga", "2a", 0, 0, 0], ["Ta", "4c", 0.1861, 0, 0.4151], ["Ta", "4d", 0, 0.2105, 0.6064], ["Te", "4c", 0.2664, 0, 0.1462], ["Te", "4c", 0.2688, 0, 0.6584], ["Te", "4d", 0, 0.2794, 0.8752], ["Se", "4d", 0, 0.2629, 0.3806]], "relaxed_in": "r²SCAN+rVV10", "starting_structure": "a calculated one from the Materials Project"}, "ground_state": {"method": "r²SCAN+rVV10", "program": "dft", "energy_above_hull_meV_per_atom": 0, "band_gap_eV": 0.19, "band_gap_with_spin_orbit_eV": 0.18, "magnetic_order": "ferromagnetic", "kind_of_order_is_decided_in_this_method": false}, "notes_on_the_results": {"notes": ["At their nearest, the two edges' k-points lie 0.21 Å⁻¹ apart.", "Both edges belong to the majority spin.", "HSE06 can hold up moments and open a false gap in a compound of a 4d or 5d metal that is really a metal, as many ruthenates and molybdates are.", "HSE06 with spin–orbit coupling isn't set up here for magnets. The change that the coupling makes in r²SCAN+rVV10 would leave a gap of 0.59 eV, but what it does to this partly filled shell there needn't hold in HSE06.", "The remaining notes are on the crystal's structure and ground state.", "The magnetic order is undecided, since the lowest states are too close to rank with confidence.", "The gap depends on the order: in r²SCAN+rVV10 and on the same k-points, another state, with opposed spins and no net moment, has a gap that is 0.10 eV wider."]}, "run_times": {"this_property": ["HSE06 single point with band energies, 2 runs (13 atoms, 3×3×3 k-mesh, spin-polarised): 80 s (bands at 7 k-points) and 81 s (bands at 4 k-points) on 16 vCPUs (AMD EPYC).", "PBEsol+U single point, 2 runs (13 atoms, 2×2×2 k-mesh, spin-polarised): 22 to 93 s each on 4 vCPUs (AMD EPYC).", "HSE06 single point (13 atoms, 3×3×3 k-mesh, spin-polarised): 59 s on 16 vCPUs (AMD EPYC).", "Together these used 66 vCPU-minutes."]}}